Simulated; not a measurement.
{"formula": "C8H12Br4Se", "space_group": "P-1", "property": "relaxed structure and formation energy", "method": {"name": "r²SCAN+rVV10", "program": "dft", "known_error": "On molecular and organic crystals with hydrogen in our tests, none with a Hubbard U, it put 14 formation energies 0.1 eV per atom below their measured enthalpies, and made volumes 5% too small, on average. Its competing phases and elements may have used any of our builds. Put on one zero, their energies agreed within 0.13 meV per atom in nine of ten, but about one magnetic run in fifty ended in another state."}, "notes": ["The hull is built from a list of measured and predicted phases of these elements, in the same method. Most of those were relaxed by a learned potential and then loosely by DFT, which in a few left the potential's cell as it was.", "The formation energy leaves out zero-point energy, which matters with so much hydrogen.", "The cohesive energy is relative to free atoms, and not to free molecules.", "An organic compound can lie far above the hull and still keep, since its bonds change only over high barriers.", "The groups are judged by their atoms' distances, and leave out bonds to metals.", "A label such as C1 counts that element's sites, in the structure's order.", "Our list of phases has no other structure of this formula, so none was compared.", "In a crystal of molecules, the gap in r²SCAN+rVV10 was typically 35 to 45% narrower than by G₀W₀ in our tests."], "values": {"formation_energy_eV_per_atom": -0.116, "energy_above_hull_meV_per_atom": 71, "cohesive_energy_eV_per_atom": 4.05, "band_gap_eV": 2.59, "gap_is_direct": false, "least_direct_gap_eV": 2.66, "density_g_per_cm3": 2.77, "volume_Å3_per_atom": 12.16, "magnetic_order": "none", "covalent_groups_of_non_metals_per_formula_unit": {"C8H12Br4Se": 1}, "dimensions_of_bonding": 0, "is_polar": false, "nearest_neighbours_Å": {"C–H": 1.09, "C–Br": 1.99, "C–Se": 2.0, "Se–Br": 2.52, "Br–Br": 2.65}, "neighbours": {"C1, C2, C4 and C8": "2 H at 1.09 to 1.10 Å (105 to 106° apart) and 2 C at 1.51 to 1.53 Å (C–C–C 114 to 118°)", "C3 and C6": "1 H at 1.09 Å, 2 C at 1.52 Å (C–C–C 117 to 118°) and 1 Br at 1.99 Å", "C5 and C7": "1 H at 1.09 Å, 2 C at 1.51 to 1.52 Å (C–C–C 120°) and 1 Se at 2.00 Å", "H1, H2, H3, H4, H5, H6, H7, H8, H9, H10, H11 and H12": "1 C at 1.09 to 1.10 Å", "Se": "2 C at 2.00 Å (90° apart) and 1 Br at 2.52 Å", "Br1 and Br2": "1 C at 1.99 Å", "Br3": "1 Br at 2.65 Å", "Br4": "1 Se at 2.52 Å and 1 Br at 2.65 Å (Se–Br–Br 178°)"}, "lowest_mixture_of_other_formulas": [{"formula": "CH4", "space_group": "I-43m", "share_of_atoms": 0.4, "formation_energy_eV_per_atom": -0.258, "structure_is_from": "the Materials Project"}, {"formula": "HBr", "space_group": "Cmc2_1", "share_of_atoms": 0.32, "formation_energy_eV_per_atom": -0.264, "structure_is_from": "the Materials Project"}, {"formula": "C", "share_of_atoms": 0.24}, {"formula": "Se", "share_of_atoms": 0.04}], "energy_above_that_mixture_meV_per_atom": 71}, "structure": {"cell": {"a": 7.334, "b": 7.836, "c": 11.099, "alpha": 76.77, "beta": 83.79, "gamma": 78.89}, "sites": [["C", "2i", 0.0053, 0.1278, 0.177], ["C", "2i", 0.0884, 0.0305, 0.8247], ["C", "2i", 0.1225, 0.6924, 0.8468], ["C", "2i", 0.2247, 0.9078, 0.5699], ["C", "2i", 0.2757, 0.0418, 0.7538], ["C", "2i", 0.2948, 0.0507, 0.6148], ["C", "2i", 0.3073, 0.6714, 0.7713], ["C", "2i", 0.3109, 0.7172, 0.63], ["H", "2i", -0.0067, 0.1523, 0.7869], ["H", "2i", 0.071, 0.1062, 0.264], ["H", "2i", 0.0738, 0.9261, 0.5838], ["H", "2i", 0.1193, 0.1321, 0.1048], ["H", "2i", 0.1058, 0.0353, 0.9204], ["H", "2i", 0.1467, 0.6462, 0.9448], ["H", "2i", 0.2369, 0.6251, 0.6022], ["H", "2i", 0.2557, 0.9255, 0.4697], ["H", "2i", 0.3337, 0.1505, 0.7724], ["H", "2i", 0.3853, 0.5377, 0.8015], ["H", "2i", 0.4397, 0.0579, 0.5824], ["H", "2i", 0.4555, 0.6856, 0.5941], ["Se", "2i", 0.4648, 0.8269, 0.8151], ["Br", "2i", 0.0169, 0.4867, 0.1829], ["Br", "2i", 0.164, 0.2866, 0.5284], ["Br", "2i", 0.3533, 0.709, 0.2929], ["Br", "2i", 0.4091, 0.7742, 0.0477]], "relaxed_in": "r²SCAN+rVV10", "before_relaxation": {"source": "a measured one from the Crystallography Open Database", "space_group": "P-1", "cell": {"a": 7.547, "b": 7.865, "c": 11.259, "alpha": 77.09, "beta": 84.02, "gamma": 79.05}, "sites": [["C", "2i", 0.0004, 0.1291, 0.183], ["C", "2i", 0.0941, 0.0279, 0.8228], ["C", "2i", 0.1185, 0.6878, 0.8473], ["C", "2i", 0.2287, 0.8992, 0.5725], ["C", "2i", 0.2805, 0.0322, 0.7532], ["C", "2i", 0.2964, 0.0403, 0.6199], ["C", "2i", 0.2979, 0.6652, 0.7735], ["C", "2i", 0.3015, 0.7063, 0.6371], ["H", "2i", 0.0146, 0.1374, 0.7911], ["H", "2i", 0.0412, 0.1113, 0.2645], ["H", "2i", 0.0977, 0.9191, 0.582], ["H", "2i", 0.1066, 0.1273, 0.1265], ["H", "2i", 0.108, 0.0253, 0.9079], ["H", "2i", 0.1413, 0.6599, 0.9342], ["H", "2i", 0.2324, 0.629, 0.6129], ["H", "2i", 0.2631, 0.9127, 0.4859], ["H", "2i", 0.3261, 0.1342, 0.7673], ["H", "2i", 0.3566, 0.5417, 0.7989], ["H", "2i", 0.4254, 0.0318, 0.5944], ["H", "2i", 0.4257, 0.6756, 0.6062], ["Se", "2i", 0.4549, 0.8163, 0.8166], ["Br", "2i", 0.0233, 0.4816, 0.184], ["Br", "2i", 0.1756, 0.2734, 0.5334], ["Br", "2i", 0.3536, 0.7171, 0.2834], ["Br", "2i", 0.4032, 0.7713, 0.0445]]}}, "measured": ["Measured at 296 K: a = 7.547 Å, b = 7.865 Å, c = 11.259 Å, α = 77.09°, β = 84.02° and γ = 79.05° (Torubaev et al., New Journal of Chemistry, 2017; COD 7059091). The relaxed volume is 4.8% smaller. In the measured cell, the relaxed fractional coordinates put every atom but H within 0.13 Å of its measured place, and every H within 0.27 Å. A measured place of H is often rough, above all where it was found with X-rays, which hardly see H and put it too near the atom that it is bonded to."], "notes_on_the_results": {"notes": ["DFT reaches this structure both by itself and after a learned potential has taken the relaxation's first steps. No distortion of lower symmetry was looked for, except any that an order of spins or orbitals brings, so the crystal may be unstable against one.", "The strongest bonds, judged by their lengths, form separate C₈H₁₂SeBr₄ groups, and the shortest contact between those is H–H at 2.22 Å. Between atoms other than H it is C–Br at 3.57 Å.", "The formation energy is relative to graphite, H₂ molecules, trigonal Se and solid Br₂.", "No moments survive from a start with parallel spins.", "The band gap is indirect, from Γ to the zone-boundary point k = (0, 0.5, 0.5). The least direct gap lies at the zone-boundary point k = (0, 0.5, 0.5). Here k is in the reciprocal axes of the conventional cell."]}, "run_times": {"relaxation_and_ground_state": ["The learned potential PET-MAD, first guess at the structure, which DFT may not use (50 atoms): 35 s on 4 vCPUs (AMD EPYC).", "r²SCAN+rVV10 single point, 2 runs (50 atoms, 18 k-points, spin-polarised): 15 to 17 s each on 16 vCPUs (AMD EPYC).", "r²SCAN+rVV10 relaxation, 5 runs (50 atoms): from 7 s (18 k-points, 2 steps) to 38 s (75 k-points, 2 steps) on 16 vCPUs, summing to 1.9 min.", "r²SCAN+rVV10 single point with band energies, 2 runs (50 atoms, 18 k-points): 13 s (bands at 30 k-points) and 22 s (bands at 88 k-points) on 16 vCPUs (AMD EPYC).", "Together these used 51 vCPU-minutes."]}}